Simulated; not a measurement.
{"formula": "NaP4N7", "space_group": "C2/c", "property": "relaxed structure and formation energy", "method": {"name": "r²SCAN", "program": "dft", "known_error": "On compounds other than oxides and halides in our tests, it missed measured formation enthalpies by 0.06 eV per atom and volumes by 1.6% on average. Its competing phases and elements may have used one too. Put on one zero, their energies agreed within 0.13 meV per atom in nine of ten, but about one magnetic run in fifty ended in another state."}, "notes": ["A learned potential took the relaxation's first steps, and DFT finished it. No distortion of lower symmetry was looked for, except any that an order of spins or orbitals brings, so the crystal may be unstable against one.", "The hull is built from a list of measured and predicted phases of these elements, in the same method. Most of those were relaxed by a learned potential and then loosely by DFT, which in a few left the potential's cell as it was.", "A label such as P1 counts that element's sites, in the structure's order.", "The formation energy is relative to bcc Na, black P (measured enthalpies usually start from red P or else from white P, which lies higher) and N₂ molecules.", "Our list of phases has no other structure of this formula, so none was compared.", "The gap in r²SCAN is typically 20 to 30% too narrow, by our tests."], "values": {"formation_energy_eV_per_atom": -0.611, "energy_above_hull_meV_per_atom": 0, "cohesive_energy_eV_per_atom": 4.62, "band_gap_eV": 4.85, "gap_is_direct": false, "least_direct_gap_eV": 4.88, "density_g_per_cm3": 3.08, "volume_Å3_per_atom": 11.0, "magnetic_order": "none", "dimensions_of_bonding": 3, "is_polar": false, "nearest_neighbours_Å": {"P–N": 1.57, "Na–N": 2.43}, "neighbours": {"Na": "7 N at 2.43 to 2.98 Å [2 more N at 3.28 Å]", "P1 and P2": "4 N at 1.57 to 1.74 Å", "N1 and N3": "2 P at 1.57 to 1.59 Å (140 to 142° apart) and 1 Na at 2.56 to 2.68 Å", "N2": "2 P at 1.60 Å (129° apart) and 2 Na at 2.43 and 2.98 Å", "N4": "3 P (1 at 1.69, 1 at 1.72 and 1 at 1.74 Å)"}, "shortest_distances_of_other_pairs_Å": {"Na–P": 3.2}, "lowest_mixture_of_other_formulas": [{"formula": "Na3P6N11", "space_group": "P4_132", "share_of_atoms": 0.556, "formation_energy_eV_per_atom": -0.702, "structure_is_from": "the Materials Project"}, {"formula": "P3N5", "space_group": "C2/c", "share_of_atoms": 0.444, "formation_energy_eV_per_atom": -0.421, "structure_is_from": "the Materials Project"}], "energy_above_that_mixture_meV_per_atom": -33}, "structure": {"cell": {"a": 12.333, "b": 8.525, "c": 5.146, "beta": 102.67}, "sites": [["Na", "4e", 0, 0.2069, 0.25], ["P", "8f", 0.1225, 0.4188, 0.7864], ["P", "8f", 0.1724, 0.0771, 0.8015], ["N", "4e", 0, 0.521, 0.25], ["N", "8f", 0.1303, 0.0488, 0.07], ["N", "8f", 0.1425, 0.2491, 0.6881], ["N", "8f", 0.1845, 0.4515, 0.1081]], "relaxed_in": "r²SCAN", "before_relaxation": {"source": "a calculated one from the Materials Project", "space_group": "C2/c", "cell": {"a": 12.32, "b": 8.515, "c": 5.134, "beta": 102.54}, "sites": [["Na", "4e", 0, 0.2066, 0.25], ["P", "8f", 0.1225, 0.4185, 0.7866], ["P", "8f", 0.1728, 0.0771, 0.8024], ["N", "4e", 0, 0.5229, 0.25], ["N", "8f", 0.1309, 0.0486, 0.0712], ["N", "8f", 0.1433, 0.249, 0.6899], ["N", "8f", 0.1842, 0.4518, 0.1079]]}}, "notes_on_the_results": {"notes": ["Through its 7 N, Na shares edges with 2 Na and 4 P, and corners with 6 P. Through its 4 N, P1 shares corners with 2 Na and 6 P (P–N–P 117 to 142°). Through its 4 N, P2 shares edges with 2 Na, and corners with 1 Na and 5 P (P–N–P 117 to 140°).", "The relaxed crystal is itself among the listed phases, one from the Materials Project, and the Materials Project or the COD lists a sample in its space group.", "No moments survive from a start with parallel spins.", "The band gap is indirect, from Γ to a point near k = (0, 0.33, 0). At their nearest, the two edges' k-points lie 0.24 Å⁻¹ apart. The least direct gap lies at a point near k = (0, 0.29, 0). Here k is in the reciprocal axes of the conventional cell."]}, "run_times": {"relaxation_and_ground_state": ["r²SCAN single point (24 atoms, 36 k-points, spin-polarised): 10 s on 4 vCPUs (AMD EPYC).", "r²SCAN single point (24 atoms, 147 k-points): 10 s on 16 vCPUs (AMD EPYC).", "r²SCAN relaxation (24 atoms, 36 k-points, 7 steps): 9 s on 16 vCPUs (AMD EPYC).", "r²SCAN single point with band energies (24 atoms, 36 k-points, bands at 92 k-points): 12 s on 16 vCPUs (AMD EPYC).", "r²SCAN single point with band energies (24 atoms, 36 k-points, bands at 22 k-points): 11 s on 4 vCPUs (AMD EPYC).", "Together these used 9.7 vCPU-minutes."]}}